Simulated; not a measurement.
{"formula": "BaSrSiS4", "space_group": "P2_1/m", "property": "band gap under pressure", "method": {"name": "r²SCAN+rVV10, from cells of slightly less and more volume with the shape and atoms relaxed, at 0 K", "program": "dft", "known_error": "In our tests of r²SCAN on nine mostly stiff crystals without moments, the gap's dE/d ln V was on average 1.0 eV from the measured one and its dE/dP 7 meV per GPa, though a soft crystal's error per GPa can be many times that."}, "notes": ["The remaining notes are on the crystal's structure and ground state.", "The gap in r²SCAN+rVV10 is typically 20 to 30% too narrow, by our tests."], "caution": "Some of these results are doubtful; see the notes after them.", "values": {"gap_slope_with_pressure_meV_per_GPa": null, "gap_slope_with_log_volume_eV": null, "least_direct_gap_slope_with_log_volume_eV": 0.25, "hydrostatic_bulk_modulus_GPa": 36.9}, "structure": {"cell": {"a": 6.552, "b": 6.684, "c": 8.597, "beta": 108.87}, "sites": [["Ba", "2e", 0.2116, 0.25, 0.4226], ["Sr", "2e", 0.283, 0.25, 0.9544], ["Si", "2e", 0.7088, 0.25, 0.7994], ["S", "2e", 0.8799, 0.25, 0.0546], ["S", "2e", 0.908, 0.25, 0.6467], ["S", "4f", 0.5006, 0.4998, 0.2562]], "relaxed_in": "r²SCAN+rVV10", "starting_structure": "a calculated one from the Alexandria database"}, "ground_state": {"method": "r²SCAN+rVV10", "program": "dft", "energy_above_hull_meV_per_atom": 0, "band_gap_eV": 3.34, "magnetic_order": "none"}, "notes_on_the_results": {"notes": ["With 2% less and more volume (steps of 0.02 in ln V), and the shape and atoms relaxed, the pressure changes by +0.76 and −0.71 GPa, which is a bulk modulus of 36.9 GPa. Each 1% of volume changes a by 0.56%, b by 0.33% and c by 0.05%, and the angles too.", "The r²SCAN+rVV10 gap changes by +12 meV when squeezed and by −25 meV when stretched. Those make no single slope. The squeezed side alone gives a dE/d ln V of −0.61 eV and the stretched side −1.24, and neither counts as a result.", "The least direct gap changes by −3 meV when squeezed and by +7 meV when stretched, so its dE/d ln V is 0.25 eV and its dE/dP is −6.8 meV per GPa. The two sides differ, so that slope is rough.", "A slope of under 1 eV in the volume is within the method's error, so even its sign is unsure."]}, "run_times": {"this_property": ["r²SCAN+rVV10 relaxation in a fixed cell, 9 runs (14 atoms, 120 k-points): from 11 s (2 steps) to 28 s (5 steps) on 16 vCPUs (AMD EPYC), summing to 2.8 min.", "r²SCAN+rVV10 single point with band energies, 3 runs (14 atoms, 24 k-points, bands at 50 k-points): 8 to 10 s each on 16 vCPUs (AMD EPYC), summing to 27 s.", "Together these used 51 vCPU-minutes."]}}